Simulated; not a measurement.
{"formula": "VMoRhIr", "space_group": "Pmmm", "property": "Mössbauer parameters", "of": {"nucleus": "193Ir"}, "method": {"name": "r²SCAN", "program": "dft", "known_error": "These runs use's own PAW data, which differ from the ground state's."}, "notes": ["Spin–orbit coupling is left out, which can move the gradients at and beside Ir. In our tests it moved some heavy elements' by next to nothing, and Bi's in Bi₂Se₃ by over half."], "structure": {"cell": {"a": 3.796, "b": 3.85, "c": 3.854}, "sites": [["V", "1a", 0, 0, 0], ["Mo", "1g", 0, 0.5, 0.5], ["Rh", "1f", 0.5, 0.5, 0], ["Ir", "1d", 0.5, 0, 0.5]], "relaxed_in": "r²SCAN", "starting_structure": "a calculated one from the Alexandria database"}, "values": {"sites": {"Ir": {"isomer_shift_mm_per_s": 1.46, "quadrupole_splitting_mm_per_s": 0.62, "Vzz_1e21_V_per_m2": 3.84, "asymmetry": 0.49, "Vzz_axis": "along a"}}}, "ground_state": {"method": "r²SCAN", "program": "dft", "energy_above_hull_meV_per_atom": 43, "magnetic_order": "none"}, "notes_on_the_results": {"notes": ["The parameters are for atoms at rest. Velocities are for the γ ray of 73 keV. The splitting has the sign of eQVzz, for the ground level's tabulated quadrupole moment Q of +751 mb (Stone, IAEA, INDC(NDS)-0833, 2021).", "By Löwdin's projections in the DFT code, Ir's d orbitals hold 7.90 electrons, and dxy + dx²−y² − (dxz + dyz)/2 − dz² is +0.03, with z along the axis of Vzz. These counts move charge from anions to cations, so they compare only between sites with like neighbours, and to about 0.03 electron. A positive imbalance makes Vzz more positive, but uneven p orbitals, which aren't counted, often outweigh it.", "The isomer shift is against Ir metal, from the density at the nucleus by a straight line that is fitted to the measured shifts of 7 sites. So few sites make the known error itself unsure, and five of them are complex ions, which we calculated in salts of our own choice."]}, "run_times": {"this_property": ["r²SCAN single point with electric field gradients (4 atoms, 17,640 k-points): 3.5 min on 4 vCPUs (Intel Xeon).", "r²SCAN single point with electric field gradients on a coarser k-mesh as a check (4 atoms, 6,750 k-points): 1.9 min on 4 vCPUs (Intel Xeon).", "r²SCAN single point (4 atoms, 3,456 k-points): 37 s on 4 vCPUs (AMD EPYC).", "Together these used 24 vCPU-minutes."]}}